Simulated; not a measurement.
{"formula": "Hf3RuGa3", "space_group": "Cmcm", "property": "Bader charges", "method": {"name": "r²SCAN, with Bader's analysis of the density", "program": "our DFT code", "known_error": "In our tests on over 100 crystals, our DFT code's and VASP's mean charges of an element differed by 0.01 e in the median, and by about 0.3 e at most, in perchlorates, where our DFT code's match a calculation with all the electrons."}, "notes": ["Sites are numbered by element in the order of the structure's list, and are given only where an element's atoms differ by 0.05 e or more.", "A Bader charge is not an oxidation state: in a salt it's usually smaller, and in an alloy it also counts how the atoms share the space.", "Our own script averages the atoms' charges, and gives any maximum of the density on a bond between two like atoms of a non-metal or metalloid to those atoms.", "Electrons between the atoms, as in an electride, count as an atom's unless the density has a maximum there.", "The values leave out spin–orbit coupling."], "structure": {"cell": {"a": 3.58, "b": 10.187, "c": 13.472}, "sites": [["Hf", "4c", 0, 0.0117, 0.25], ["Hf", "8f", 0, 0.3191, 0.0937], ["Ru", "4a", 0, 0, 0], ["Ga", "4c", 0, 0.7462, 0.25], ["Ga", "8f", 0, 0.4014, 0.6054]], "relaxed_in": "r²SCAN", "starting_structure": "a calculated one from the Alexandria database"}, "values": {"mean_charges_e": {"Hf": 1.4, "Ru": -1.3, "Ga": -0.97}, "charges_of_unlike_sites_e": {"Hf1": 1.34, "Hf2": 1.43, "Ga1": -1.12, "Ga2": -0.89}, "mean_basin_volumes_Å3": {"Hf": 15.5, "Ru": 21.0, "Ga": 18.4}}, "ground_state": {"method": "r²SCAN", "program": "our DFT code", "energy_above_hull_meV_per_atom": 74, "magnetic_order": "none"}, "run_times": {"this_property": ["Our DFT code, r²SCAN single point with Bader charges (14 atoms, 384 k-points): 45 s on 16 vCPUs (Intel Xeon)."]}}